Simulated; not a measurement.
{"formula": "Ba6Zn2Al", "space_group": "Immm", "property": "Bader charges", "method": {"name": "r²SCAN, with Bader's analysis of the density", "program": "our DFT code", "known_error": "In our tests on over 100 crystals, our DFT code's and VASP's mean charges of an element differed by 0.01 e in the median, and by about 0.3 e at most, in perchlorates, where our DFT code's match a calculation with all the electrons."}, "notes": ["Sites are numbered by element in the order of the structure's list, and are given only where an element's atoms differ by 0.05 e or more.", "A Bader charge is not an oxidation state: in a salt it's usually smaller, and in an alloy it also counts how the atoms share the space.", "Our own script averages the atoms' charges, and gives any maximum of the density on a bond between two like atoms of a non-metal or metalloid to those atoms.", "The remaining notes are on the crystal's structure and ground state.", "r²SCAN can give a metal moments that are too large, or that the real one lacks, and can choose the wrong order."], "caution": "Some of these results are doubtful; see the notes after them.", "values": {"mean_charges_e": null}, "structure": {"cell": {"a": 11.237, "b": 11.9, "c": 11.873}, "sites": [["Ba", "8l", 0, 0.2507, 0.3217], ["Ba", "8m", 0.2667, 0, 0.3287], ["Ba", "8n", 0.1873, 0.1642, 0], ["Zn", "4g", 0, 0.3962, 0], ["Zn", "4i", 0, 0, 0.1746], ["Al", "2b", 0, 0.5, 0.5], ["Al", "2c", 0.5, 0.5, 0]], "relaxed_in": "r²SCAN", "starting_structure": "a calculated one from the Alexandria database"}, "ground_state": {"method": "r²SCAN", "program": "our DFT code", "energy_above_hull_meV_per_atom": 50, "magnetic_order": "ferromagnetic"}, "notes_on_the_results": {"notes": ["A run for this analysis departs from the ground state's: a moment differs by 0.57 μB. So one of the two isn't converged, or they are in different states. For that reason its figures, which follow, don't count as the crystal's values.", "Bader charges, in e, as each element's mean: Ba +0.84, Zn −1.30 and Al −2.04.", "The density has maxima away from the nuclei, whose 0.39 electrons per formula unit belong to no atom.", "Where an element's atoms differ, their charges by site are: Ba1 +0.80, Ba2 +0.88, Ba3 +0.83, Zn1 −1.24, Zn2 −1.37, Al1 −2.09 and Al2 −2.00.", "The atoms' regions have mean volumes, in Å³, of: Ba 40.0, Zn 41.9 and Al 63.3. They leave out 2% of the cell, where the density is under 0.001 electrons per bohr³ or belongs to no atom."]}, "run_times": {"this_property": ["Our DFT code, r²SCAN single point with Bader charges (18 atoms, 108 k-points, spin-polarised): 13 min on 16 vCPUs (AMD EPYC)."]}}